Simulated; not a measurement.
{"material": "Na(110) on ZrO₂(001) (baddeleyite structure)", "family": "metal films on oxides and halides", "design": {"metal": "Na(110)", "substrate": "ZrO2(001)"}, "interface": "Na(110) on ZrO₂(001) (baddeleyite structure)", "metal_structure": "bcc", "model": "A clean film on a clean face, at 0 K. It is strained to a common cell with at least six of its atoms to a layer, and never to a smaller one or a multiple of that, even where the two lattices match, so it usually meets the face at many different sites. The work of adhesion is the work to part them, or twice the metal's surface energy if that is less. The contact angle follows from it by the Young–Dupré equation.", "method": "r²SCAN+rVV10 with PAW at 450 eV, in the DFT code. The learned potential PET-MAD searched for the face's reconstruction and the film's placing, and DFT relaxed the lowest that it found, with the ceramic's lower half held and the film's outer layers rigid. There is no dipole correction. Each material's crystal and surface energy, and an insulator's band edges, were calculated once beforehand, and aren't among this design's timed runs.", "check_against_measurements": {"summary": "The work of adhesion was compared with published wetting, mostly read at second hand (Harding 1970, Ogino 1973, Li 1992, Gladkikh 2015, and others). Nearly all is of liquid drops, whose works were divided by 0.78, the median ratio of the liquids' measured tensions to the calculated surface energies. On 46 pairs, changes were 0.73 J/m² off, against 0.84 for predicting none, but changes of substrate alone were no better than predicting none, and Fe, Co and Ni on silica came out about 1 J/m² too low. So the least change is supported only for a change of metal. A single contact angle, fitted to all pairs, does better, at 0.60. Pairs that reacted in the laboratory were left out, though some are allowed here, such as Ti on MgO. The angle was not scored, and the height and the barrier are unchecked. Three pairs that were found later, on Y₂O₃ and BaTiO₃, were missed by 0.4 to 0.6 J/m², and leave those figures nearly as they are. Only 16 of the listed crystals were compared, so the rest are unchecked, as are films of Sb, Bi and compounds.", "properties": {"work of adhesion": {"bar": "missed, with an error in a change of 0.73 J/m² where at most 0.45 was allowed, and 73% of signs right where 80% were needed", "least_change_taken_as_resolved": "0.8 J/m²"}}, "failed": {"a work of adhesion's change between two substrates": "an error in a change of 0.68 J/m², against a bar of 0.45 and 0.60 for predicting no change"}}, "warnings": ["A barrier below about 1 eV may be no barrier at all, since r²SCAN's Fermi level stops near its own conduction edge, which lies up to 0.8 eV below HSE06's."], "caution": "Some of these results are doubtful; see the notes after them.", "work_of_adhesion_J_per_m2": 0.53, "work_to_part_J_per_m2": 0.82, "work_to_part_before_sides_relax_J_per_m2": 1.12, "work_to_part_by_PET_MAD_J_per_m2": 0.84, "given_back_as_sides_relax_J_per_m2": {"film": 0.15, "ceramic": 0.15}, "contact_angle_degrees": 0, "metal_surface_energy_J_per_m2": 0.26, "ceramic_surface_energy_mean_of_both_faces_J_per_m2": 1.85, "first_layer_above_highest_ceramic_atom_angstrom": 1.59, "first_layer_to_nearest_ceramic_atom": {"Na–O": {"least_angstrom": 2.22, "mean_angstrom": 2.31, "film_atoms": 9, "film_atoms_near_the_least": 9, "near_means_within_angstrom": 0.35}, "Na–Zr": {"least_angstrom": 3.31, "mean_angstrom": 3.47, "film_atoms": 9, "film_atoms_near_the_least": 9, "near_means_within_angstrom": 0.35}}, "in_the_top_angstrom_of_a_cell_of_the_bare_face": "2 O and 1 Zr", "area_angstrom2": 107.4, "film_principal_strains": [-0.0048, -0.0431], "angle_as_laid_between_film_shortest_in_plane_bond_and_face_shortest_repeat_degrees": 18.8, "k_mesh": [3, 3, 1], "electron_barrier_with_HSE06_edges_eV": 0.6, "ceramic_HSE06_gap_on_its_mesh_eV": 5.23, "barrier_range_over_the_middle_atoms_eV": 0.49, "barrier_definition": "The bulk's HSE06 conduction edge, lined up on the electrostatic potential at the slab's middle atoms, less the slab's r²SCAN+rVV10 Fermi level. The range is the span of those atoms' line-ups. That span is between single sites of a thin, relaxed slab, and isn't the mean's error. In 173 test designs the innermost atoms alone moved the mean by at most about 0.25 eV.", "bulk_HSE06_and_r2SCAN_edges_seconds_on_16_CPUs": 103, "crystals": ["ZrO₂ is indexed in P21/c, with a = 5.131 Å, b = 5.232 Å, c = 5.290 Å, β = 99.2°, as DFT relaxed it."], "structure_relaxed_by_PET_MAD": {"cell_angstrom": [[10.261, 0.0, 0.0], [0.0, 10.465, 0.0], [0.0, 0.0, 31.918]], "elements": ["O", "O", "O", "O", "O", "O", "O", "O", "Zr", "Zr", "Zr", "Zr", "Zr", "Zr", "Zr", "Zr", "O", "O", "O", "O", "O", "O", "O", "O", "O", "O", "O", "O", "O", "O", "O", "O", "Zr", "Zr", "Zr", "Zr", "Zr", "Zr", "Zr", "Zr", "O", "O", "O", "O", "O", "O", "O", "O", "O", "O", "O", "O", "O", "O", "O", "O", "Zr", "Zr", "Zr", "Zr", "Zr", "Zr", "Zr", "Zr", "O", "O", "O", "O", "O", "O", "O", "O", "O", "O", "O", "O", "O", "O", "O", "O", "Zr", "Zr", "Zr", "Zr", "Zr", "Zr", "Zr", "Zr", "O", "O", "O", "O", "O", "O", "O", "O", "Na", "Na", "Na", "Na", "Na", "Na", "Na", "Na", "Na", "Na", "Na", "Na", "Na", "Na", "Na", "Na", "Na", "Na", "Na", "Na", "Na", "Na", "Na", "Na", "Na", "Na", "Na", "Na", "Na", "Na", "Na", "Na", "Na", "Na", "Na", "Na"], "positions_angstrom": [[1.502, 1.522, 5.5], [1.502, 6.755, 5.5], [6.633, 1.522, 5.5], [6.633, 6.755, 5.5], [3.831, 4.196, 5.853], [3.831, 9.428, 5.853], [8.961, 4.196, 5.853], [8.961, 9.428, 5.853], [0.28, 0.241, 6.418], [0.28, 5.473, 6.418], [5.411, 0.241, 6.418], [5.411, 5.473, 6.418], [2.656, 2.786, 6.655], [2.656, 8.018, 6.655], [7.787, 2.786, 6.655], [7.787, 8.018, 6.655], [4.166, 1.551, 7.164], [4.166, 6.784, 7.164], [9.296, 1.551, 7.164], [9.296, 6.784, 7.164], [1.073, 3.913, 7.59], [1.073, 9.145, 7.59], [6.204, 3.913, 7.59], [6.204, 9.145, 7.59], [1.43, 1.223, 8.071], [1.43, 6.456, 8.071], [6.561, 1.223, 8.071], [6.561, 6.456, 8.071], [3.413, 3.55, 8.598], [3.413, 8.782, 8.598], [8.543, 3.55, 8.598], [8.543, 8.782, 8.598], [5.085, 2.394, 9.004], [5.085, 7.626, 9.004], [10.216, 2.394, 9.004], [10.216, 7.626, 9.004], [2.214, 4.996, 9.369], [2.214, 10.229, 9.369], [7.345, 4.996, 9.369], [7.345, 10.229, 9.369], [3.872, 0.945, 9.763], [3.872, 6.177, 9.763], [9.002, 0.945, 9.763], [9.002, 6.177, 9.763], [0.624, 3.881, 10.402], [0.624, 9.114, 10.402], [5.754, 3.881, 10.402], [5.754, 9.114, 10.402], [1.086, 1.33, 10.748], [1.09, 6.566, 10.735], [6.213, 1.331, 10.748], [6.22, 6.563, 10.74], [2.995, 4.271, 11.281], [2.997, 9.503, 11.274], [8.126, 4.27, 11.279], [8.132, 9.5, 11.28], [4.638, 0.222, 11.65], [4.639, 5.462, 11.646], [9.773, 0.223, 11.653], [9.773, 5.458, 11.644], [1.766, 2.844, 12.03], [1.768, 8.076, 12.024], [6.889, 2.851, 12.027], [6.908, 8.072, 12.026], [3.419, 1.644, 12.505], [3.441, 6.906, 12.486], [8.545, 1.649, 12.484], [8.557, 6.875, 12.502], [0.263, 3.977, 12.99], [0.281, 9.21, 13.003], [5.397, 3.987, 12.993], [5.427, 9.221, 12.99], [0.649, 1.312, 13.461], [0.661, 6.55, 13.422], [5.784, 1.333, 13.463], [5.798, 6.56, 13.44], [2.675, 3.671, 13.944], [2.721, 8.95, 13.937], [7.802, 3.684, 13.955], [7.837, 8.901, 13.961], [4.2, 2.432, 14.362], [4.25, 7.693, 14.332], [9.338, 2.438, 14.335], [9.362, 7.641, 14.362], [1.414, 5.04, 14.602], [1.438, 10.262, 14.627], [6.541, 5.05, 14.621], [6.612, 10.304, 14.608], [2.965, 1.089, 15.323], [2.972, 6.332, 15.233], [8.183, 1.046, 15.265], [8.096, 6.301, 15.306], [5.221, 3.792, 15.583], [5.356, 8.999, 15.581], [0.189, 3.667, 15.586], [0.26, 8.881, 15.597], [11.971, 7.423, 16.88], [9.222, 5.084, 17.0], [15.92, 2.972, 17.624], [10.268, 9.572, 17.744], [6.788, 7.672, 16.937], [14.332, 5.35, 16.97], [11.834, 2.404, 17.011], [8.081, 11.631, 17.544], [14.409, 10.335, 17.044], [13.118, 4.651, 20.326], [9.723, 3.503, 20.307], [6.404, 2.267, 20.762], [13.348, 8.178, 20.273], [9.811, 7.034, 20.29], [6.382, 5.752, 20.173], [13.272, 11.659, 20.29], [9.896, 10.618, 20.781], [6.553, 9.338, 20.253], [11.578, 5.89, 23.442], [8.157, 4.727, 23.442], [14.998, 3.564, 23.442], [11.578, 9.378, 23.442], [8.157, 8.215, 23.442], [14.998, 7.053, 23.442], [11.578, 2.402, 23.442], [8.157, 11.704, 23.442], [14.998, 10.541, 23.442], [13.288, 4.727, 26.418], [9.868, 3.564, 26.418], [6.447, 2.402, 26.418], [13.288, 8.215, 26.418], [9.868, 7.053, 26.418], [6.447, 5.89, 26.418], [13.288, 11.704, 26.418], [9.868, 10.541, 26.418], [6.447, 9.378, 26.418]]}, "structure_relaxed_by_DFT": {"cell_angstrom": [[10.261, 0.0, 0.0], [0.0, 10.465, 0.0], [0.0, 0.0, 31.918]], "elements": ["O", "O", "O", "O", "O", "O", "O", "O", "Zr", "Zr", "Zr", "Zr", "Zr", "Zr", "Zr", "Zr", "O", "O", "O", "O", "O", "O", "O", "O", "O", "O", "O", "O", "O", "O", "O", "O", "Zr", "Zr", "Zr", "Zr", "Zr", "Zr", "Zr", "Zr", "O", "O", "O", "O", "O", "O", "O", "O", "O", "O", "O", "O", "O", "O", "O", "O", "Zr", "Zr", "Zr", "Zr", "Zr", "Zr", "Zr", "Zr", "O", "O", "O", "O", "O", "O", "O", "O", "O", "O", "O", "O", "O", "O", "O", "O", "Zr", "Zr", "Zr", "Zr", "Zr", "Zr", "Zr", "Zr", "O", "O", "O", "O", "O", "O", "O", "O", "Na", "Na", "Na", "Na", "Na", "Na", "Na", "Na", "Na", "Na", "Na", "Na", "Na", "Na", "Na", "Na", "Na", "Na", "Na", "Na", "Na", "Na", "Na", "Na", "Na", "Na", "Na", "Na", "Na", "Na", "Na", "Na", "Na", "Na", "Na", "Na"], "positions_angstrom": [[1.502, 1.522, 5.5], [1.502, 6.755, 5.5], [6.633, 1.522, 5.5], [6.633, 6.755, 5.5], [3.831, 4.196, 5.853], [3.831, 9.428, 5.853], [8.961, 4.196, 5.853], [8.961, 9.428, 5.853], [0.28, 0.241, 6.418], [0.28, 5.473, 6.418], [5.411, 0.241, 6.418], [5.411, 5.473, 6.418], [2.656, 2.786, 6.655], [2.656, 8.018, 6.655], [7.787, 2.786, 6.655], [7.787, 8.018, 6.655], [4.166, 1.551, 7.164], [4.166, 6.784, 7.164], [9.296, 1.551, 7.164], [9.296, 6.784, 7.164], [1.073, 3.913, 7.59], [1.073, 9.145, 7.59], [6.204, 3.913, 7.59], [6.204, 9.145, 7.59], [1.43, 1.223, 8.071], [1.43, 6.456, 8.071], [6.561, 1.223, 8.071], [6.561, 6.456, 8.071], [3.413, 3.55, 8.598], [3.413, 8.782, 8.598], [8.543, 3.55, 8.598], [8.543, 8.782, 8.598], [5.085, 2.394, 9.004], [5.085, 7.626, 9.004], [10.216, 2.394, 9.004], [10.216, 7.626, 9.004], [2.214, 4.996, 9.369], [2.214, 10.229, 9.369], [7.345, 4.996, 9.369], [7.345, 10.229, 9.369], [3.872, 0.945, 9.763], [3.872, 6.177, 9.763], [9.002, 0.945, 9.763], [9.002, 6.177, 9.763], [0.624, 3.881, 10.402], [0.624, 9.114, 10.402], [5.754, 3.881, 10.402], [5.754, 9.114, 10.402], [1.084, 1.336, 10.706], [1.086, 6.572, 10.693], [6.206, 1.34, 10.709], [6.217, 6.572, 10.693], [2.992, 4.269, 11.26], [2.997, 9.5, 11.25], [8.119, 4.276, 11.258], [8.127, 9.506, 11.259], [4.649, 0.218, 11.664], [4.648, 5.465, 11.658], [9.78, 0.226, 11.664], [9.78, 5.459, 11.651], [1.779, 2.836, 12.051], [1.778, 8.072, 12.043], [6.888, 2.855, 12.05], [6.914, 8.072, 12.047], [3.403, 1.613, 12.482], [3.423, 6.883, 12.458], [8.535, 1.649, 12.439], [8.548, 6.866, 12.466], [0.247, 3.978, 12.966], [0.267, 9.21, 12.972], [5.37, 3.987, 12.974], [5.414, 9.221, 12.968], [0.635, 1.3, 13.4], [0.645, 6.53, 13.361], [5.778, 1.319, 13.412], [5.787, 6.544, 13.357], [2.642, 3.626, 13.931], [2.685, 8.912, 13.928], [7.76, 3.648, 13.944], [7.801, 8.862, 13.954], [4.19, 2.39, 14.388], [4.263, 7.653, 14.355], [9.324, 2.438, 14.325], [9.348, 7.6, 14.371], [1.383, 5.033, 14.592], [1.404, 10.243, 14.606], [6.47, 5.051, 14.626], [6.583, 10.304, 14.614], [2.899, 1.064, 15.317], [2.904, 6.313, 15.213], [8.211, 1.015, 15.233], [8.06, 6.271, 15.268], [5.168, 3.759, 15.576], [5.324, 8.988, 15.553], [0.172, 3.642, 15.577], [0.235, 8.871, 15.571], [11.933, 7.429, 16.86], [9.202, 5.1, 16.989], [15.72, 2.924, 17.639], [9.926, 9.434, 17.644], [6.693, 7.596, 16.888], [14.323, 5.397, 16.948], [11.798, 2.374, 17.037], [8.078, 11.825, 17.484], [14.387, 10.291, 17.02], [13.111, 4.652, 20.22], [9.737, 3.51, 20.238], [6.446, 2.3, 20.661], [13.34, 8.172, 20.181], [9.83, 7.018, 20.268], [6.389, 5.769, 20.107], [13.291, 11.661, 20.243], [9.95, 10.624, 20.621], [6.574, 9.385, 20.1], [11.575, 5.879, 23.304], [8.155, 4.716, 23.304], [14.995, 3.553, 23.304], [11.575, 9.367, 23.304], [8.155, 8.204, 23.304], [14.995, 7.042, 23.304], [11.575, 2.391, 23.304], [8.155, 11.693, 23.304], [14.995, 10.53, 23.304], [13.285, 4.716, 26.28], [9.865, 3.553, 26.28], [6.444, 2.391, 26.28], [13.285, 8.204, 26.28], [9.865, 7.042, 26.28], [6.444, 5.879, 26.28], [13.285, 11.693, 26.28], [9.865, 10.53, 26.28], [6.444, 9.367, 26.28]]}, "work_of_adhesion_is_capped": "The calculated work to part is larger than the metal's own work of cohesion, so the work of adhesion is the latter. The work to part is the interface's, and a margin of under about 0.1 J/m² doesn't settle which would break first.", "notes_on_the_results": {"warnings": ["The first layer's atoms have moved sideways against one another by 1.2 Å in rms, so that layer has turned or rearranged under the rest of the film, and the results are for that structure. In PET-MAD this placing takes 0.84 J/m² to part, against a median of 0.80 for all 16."]}, "run_times": ["search of a film's placings with PET-MAD (132 atoms): 126 s on 16 vCPUs (AMD EPYC).", "r²SCAN+rVV10 relaxation of a slab, 5 runs (36 to 132 atoms): 50 to 564 s each on 16 vCPUs (AMD EPYC, Intel Xeon).", "r²SCAN+rVV10 levels of a slab (132 atoms): 89 s on 16 vCPUs (AMD EPYC)."]}